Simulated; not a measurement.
{"step": "SiCl4* → SiCl3* + Cl*", "covered_by": "Cl*, 10 in the cell, or 8.0 a nm²", "face": "tetragonal WSi₂(112)", "about": "Part of a network of reactions for the thermal atomic layer deposition of WSi2 on itself. The slab was cut from the crystal at rev-vdW-DF2's lattice (a = 3.226, c = 7.858 Å), and is 8.4 Å thick, with its lowest 57% of atoms held and Si outermost. In rev-vdW-DF2 it had the lowest surface energy of 19 endings of 9 low-index faces that aren't polar, each in its smallest cell, at chemical potentials midway between those of the film's equilibria with its two neighbouring solids. In rev-vdW-DF2's tests of this slab with Cl, CO and an adatom, a finer k-mesh than the energies' moved an energy of adsorption by up to 0.005 eV (0.3%), a wider cell (where the site was the same) by 0.04 eV (2.4%), and more held layers by 0.09 eV (5.5%), where the percentages are of those energies' mean size. Its outer atoms shift off their symmetric places, in patterns that lie within 0.02 eV a cell of one another. The film is taken to be this form of the crystal, though it may grow in another, or be amorphous.", "method": "Plane-wave PAW DFT in our DFT code. rev-vdW-DF2 made the structures and vibrations, from starts that learned potentials proposed, and r²SCAN+rVV10, optB88-vdW and RPBE are single points on those structures. optB88-vdW is close kin to rev-vdW-DF2, so their agreement shows little. RPBE has no dispersion, so it binds large fragments too weakly, to the slab and to each other. A star marks what is adsorbed. Energies are electronic, with no zero-point energy unless they say so. PET-MAD ran with D3 dispersion. The slab is W24Si60, with its lowest 48 atoms held, in a cell of 1.24 nm² by 27.5 Å, with a dipole correction. Its k-mesh is 2×2 shifted for structures and 3×3 for energies, which are extrapolated from a Gaussian smearing of 0.2 eV. Each energy had a search for lower electronic states. rev-vdW-DF2's also tested for a magnet, and the other methods have spin only where it found one. In a bond or a structure the slab's atoms are marked (s) and the layer's (l), and z is from the slab's highest atom under the layer alone. Atoms count as bonded within 1.22 times the sum of their covalent radii plus 0.1 Å, and hollows of different stacking aren't told apart. Wavenumbers are with the slab held still, so by the reduced mass the stretch of a bond to one of its atoms is too low, by up to about half where that atom is much the lighter. The layer is held still too, so the stretch of a heavy atom's bond to one of its light atoms can be several times too low. The layer's copies are spectators, and whatever the equation names is added to them. Every structure has that same count, which stay whole on the slab but are arranged anew, and its energy is taken against the layer alone, as its own search arranged it, which needn't be the lowest way. What is added can squeeze the spectators into the rest of a small cell, which can cost more than on a wide face at this coverage. Only a metal atom that is added, bare or in a complex, may bond to spectators, and not if one of its ligands is their like. Any other bond to one counts as another species, and so as another step. Whether such a layer would form, or last at a process's temperature, isn't tested here. Each reactant and product is at its lowest found, in a cell of its own with the whole layer. But SiCl4* was sought by landing the free molecule, so a lower form may lie behind a barrier. A path may pass through such a form, and the values still count from the given one.", "the_layer_alone_in_rev-vdW-DF2": {"copies_by_their_bonds": {"Cl to 1 Si": 9, "Cl to 1 Si and 1 W": 1}, "it_rebuilds_the_face": "It moves atoms of the slab by up to about 1.8 Å."}, "search": "The learned potential PET-MAD began 36 scans and 80 guesses with the bonds half made, tried tops in 144 further arrangements of the spectators, and refined the lowest. DFT tried 1 of its lowest paths, and a lower one may exist. Moves between sites, of the spectators too, are taken to be faster than the step.", "known_errors": ["Against 15 barriers of small molecules on Ru, Rh, Ir and NiAl, derived from measurements (three are those of functionals that match molecular beams, one of them RPBE), the mean absolute error was 0.41 eV (46% of the mean size) in rev-vdW-DF2, 0.50 (55%) in r²SCAN+rVV10, 0.35 (39%) in optB88-vdW and 0.16 (18%) in RPBE. On average rev-vdW-DF2 put the 7 from the gas 0.56 eV (77%) too low, the 5 splittings on the surface 0.29 eV (31%) too low and the 3 recombinations 0.28 eV (22%) too high. In rev-vdW-DF2, 29 differences between them of over 0.2 eV (0.87 on average) were 58% off, and 86% had the right sign. So rev-vdW-DF2 missed our pass mark (0.2 eV and 25%, with differences under 50% off and 85% right in sign). RPBE met it. Trends between faces are barely tested. No measured case had a halogen, a precursor or a large ligand, or was on Mo or a silicide.", "That check is of clean faces. Among spectators only two values were checked, water's binding among O on Ru and CO's barrier to burning among O on Rh (with 0.44 of a layer, against the measured 0.5), and the mean absolute error was 0.18 eV (20% of the mean size) in rev-vdW-DF2, 0.33 (37%) in r²SCAN+rVV10, 0.18 (21%) in optB88-vdW and 0.27 (30%) in RPBE. These are too few for a pass.", "A lower arrangement may exist. A fragment that is no step's reactant has seldom had such a start.", "Of 161 random states and tops on covered faces, a search twice as long from another seed found one lower by over 0.1 eV for 29 (18%), by 1.12 eV at most, and only a higher one for 25. It found one for 1 of the 2 that had none.", "In 14 random cases with no spin in the narrower cells, VASP's r²SCAN+rVV10 gave the saddles' heights over their two ends within 0.008 eV of this program's on average (1.0% of their mean size), and 0.04 eV at worst."], "outcome": "The top is a saddle that was converged on DFT's forces, with a negative curvature along its mode. DFT relaxations from its two sides gave the structures before and after it. Those could stop at 0.05 eV/Å, so either may be a shelf and no true minimum.", "top_above_the_reactants_eV": {"covered": {"r²SCAN+rVV10": 3.22, "optB88-vdW": 3.02, "RPBE": 4.51}, "clean": {"rev-vdW-DF2": 0.43, "r²SCAN+rVV10": 0.55, "optB88-vdW": 0.43, "RPBE": 0.76}}, "top_above_the_free_molecule_eV": {"covered": {"r²SCAN+rVV10": 2.86, "RPBE": 4.71, "signs": "agree"}, "clean": {"rev-vdW-DF2": 0.02, "r²SCAN+rVV10": 0.12, "optB88-vdW": -0.08, "RPBE": 0.99}}, "rise_of_the_top_from_the_clean_face_eV": {"r²SCAN+rVV10": 2.73, "optB88-vdW": 2.63, "RPBE": 3.72, "signs": "agree"}, "rates": {"about": "By transition-state theory, at kT/h over the highest in free energy of the top and the two sides, with no tunnelling, diffusion or count of equivalent paths. Where two fragments meet, a constant is per site, and is to be multiplied by both coverages. The adsorbate's atoms vibrate harmonically on a rigid slab, with imaginary modes and those under 50 cm⁻¹ raised to that, which understates the entropy of what is loosely bound. They leave out the layer's own vibrations and the entropy of its arrangements. The products apart have no energy here, so no rise to them is counted.", "°C": [200, 300, 400], "forward": {"rev-vdW-DF2_zero_point_change_to_the_top_eV": -0.02, "rev-vdW-DF2_prefactor_over_the_top_at_300_°C_per_s": "2.3e+11", "log10_rate_constant_per_s": {"rev-vdW-DF2": [-19.4, -14.0, -10.2], "r²SCAN+rVV10": [-22.7, -16.7, -12.5], "optB88-vdW": [-20.6, -15.0, -11.1], "RPBE": [-36.5, -28.1, -22.2], "range": [17.1, 14.1, 12.0], "range_without_RPBE": [3.3, 2.7, 2.3]}}, "from_the_gas": {"about": "Of an ideal gas that is trapped at every collision, and then either leaves or takes this step, on 15 sites a nm². It assumes a free way to where the path begins, which may be a ready hole in the layer, so the real chance may be orders of magnitude lower.", "collisions_per_site_and_s_at_10_Pa": [6200.0, 5600.0, 5200.0], "log10_chance_per_collision_if_the_way_in_is_free": {"rev-vdW-DF2": [-32.1, -27.2, -23.6], "r²SCAN+rVV10": [-35.2, -29.7, -25.8], "optB88-vdW": [-31.9, -27.0, -23.5], "RPBE": [-54.9, -46.0, -39.7], "range": [23.0, 19.0, 16.2], "range_without_RPBE": [3.3, 2.7, 2.3]}}}, "in_rev-vdW-DF2": {"apart": {"SiCl4*": "it lies clear of the slab", "Cl*": "Cl to 1 Si"}, "along_the_path": {"before": {"eV_against_the_top_on_the_structures_mesh": -1.95, "parting_Cl1–Si2_Å": 2.04, "bonded": "it lies clear of the slab"}, "top": {"eV_against_the_top_on_the_structures_mesh": 0.0, "parting_Cl1–Si2_Å": 2.31, "bonded": "Cl to 1 Si; Si to 1 Si"}, "after": {"eV_against_the_top_on_the_structures_mesh": -0.43, "parting_Cl1–Si2_Å": 3.32, "bonded": "Cl to 1 Si; Si to 1 Si"}}, "at_the_top": {"bonds_to_the_slab_Å": {"Si2–Si(s)": [2.85]}, "own_bonds_Å": {"Cl1–Si2": 2.31, "Si2–Cl3": 2.07, "Si2–Cl4": 2.09, "Si2–Cl5": 2.1}, "bader_charge_e": -0.35, "bader_charges_e": {"Cl1": -0.62, "Si2": 2.35, "Cl3": -0.7, "Cl4": -0.69, "Cl5": -0.69}, "work_function_eV": {"the_layer_alone": 5.82, "with_it": 6.12}, "wavenumbers_cm-1": "98i 57 69 85 88 110 153 177 196 203 224 256 430 470 518", "to_the_nearest_spectators_Å": ["Cl4–Cl(l) 3.09", "Cl5–Cl(l) 3.17", "Cl3–Cl(l) 3.19"], "structure_Å": "Cl1 0.00 0.00 1.07; Si2 0.64 2.01 2.03; Cl3 -1.13 2.39 3.03; Cl4 1.78 1.01 3.46; Cl5 1.58 3.88 2.20; Si(s) 0.70 0.30 -1.38; Si(s) 0.64 2.66 -0.75; Cl(l) 3.26 -0.15 1.01; Cl(l) 4.51 3.12 1.26; Cl(l) -3.33 0.94 1.24"}}, "notes": ["On the clean face, the saddle's mode hardly changes the reacting Cl–Si distance, so it's mainly another motion, such as a turn, a slide or an approach to the slab.", "The two faces' tops are bound in unlike ways, so their difference includes a change of path.", "In RPBE the reactant lies above the free molecule at this structure, so barriers and rates from that state mean little there."], "doubts": ["Some of these results are doubtful; see the notes after them."], "notes_on_the_results": {"doubts": ["SiCl4*, with the layer, moves an atom of the slab by about 1.77 Å, so it doesn't simply lie on the face as that was cut.", "Cl*, with the layer, moves an atom of the slab by about 1.74 Å, so it doesn't simply lie on the face as that was cut.", "The top, with the layer, moves an atom of the slab by about 1.7 Å, so it doesn't simply lie on the face as that was cut."]}, "run_times": ["a search for a fragment's layers with the learned potential PET-MAD (102 atoms): 2,910 s on 16 vCPUs (AMD EPYC).", "anneals by molecular dynamics, and relaxations with a learned potential, and not DFT (94 atoms): 142 s on one shared H100.", "relaxations with a learned potential, and not DFT (94 atoms): 2 s on one shared H100.", "rev-vdW-DF2 relaxation of a slab in our DFT code, 5 runs (94 atoms): 66 to 220 s each on 16 vCPUs (AMD EPYC).", "rev-vdW-DF2 single point on a slab in our DFT code, with a search for lower electronic states, 4 runs (94 to 99 atoms): 36 to 435 s each on 16 vCPUs (AMD EPYC, Intel Xeon).", "a search for a fragment's poses with the learned potential PET-MAD (89 atoms): 364 s on 16 vCPUs (AMD EPYC).", "a search for a step's saddles with the learned potential PET-MAD, 2 runs (89 to 99 atoms): 1,488 to 4,302 s each on 16 vCPUs (AMD EPYC).", "a search for a fragment's poses among spectators with the learned potential PET-MAD (99 atoms): 659 s on 16 vCPUs (AMD EPYC).", "rev-vdW-DF2 search for a saddle and its ends in our DFT code, with the learned potential PET-MAD choosing the steps (99 atoms): 908 s on 16 vCPUs (Intel Xeon).", "r²SCAN+rVV10 single point on a slab in our DFT code, with a search for lower electronic states, 2 runs (94 to 99 atoms): 123 to 176 s each on 16 vCPUs (AMD EPYC, Intel Xeon).", "optB88-vdW single point on a slab in our DFT code, with a search for lower electronic states, 2 runs (94 to 99 atoms): 36 to 45 s each on 16 vCPUs (AMD EPYC).", "RPBE single point on a slab in our DFT code, with a search for lower electronic states, 2 runs (94 to 99 atoms): 33 to 62 s each on 16 vCPUs (AMD EPYC, Intel Xeon).", "rev-vdW-DF2 force constants of an adsorbate by finite differences in our DFT code (99 atoms): 548 s on 16 vCPUs (Intel Xeon)."]}